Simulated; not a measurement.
{"formula": "CaVSi2O7", "space_group": "C2", "property": "dielectric response", "method": {"name": "r²SCAN+U (U = 1 eV on V) finite displacements for the vibrations and the Born charges, by forces and Berry phases, and HSE06 perturbation theory for the electronic permittivity, at 0 K, in its magnetic order", "program": "dft", "known_error": "In our tests of this method on magnetic insulators in which HSE06 gave a value, most of them with a U, the electronic permittivity was typically 5% from the measured one (12 crystals, whose mean errors reached 10%), and the static one typically 7% (15, many measured at room temperature, whose mean errors reached 21%)."}, "notes": ["Perturbation theory here doesn't take r²SCAN with spin, so the electronic permittivity is HSE06's, on the same structure.", "The indices and the reflectance, at normal incidence, hold well below the gap and above the vibrations, and the polarisability is by Clausius and Mossotti's relation. A single permittivity is a mean over directions, and the single index and the reflectance follow from the mean electronic permittivity. The principal indices are listed lowest first, and the birefringence is their spread.", "Tensors have x along a and y in the plane of a and b, and a Born tensor is that of the atom at its site's listed position, with a row for each direction of the field. An element's sites are numbered in the structure's order.", "The listed frequencies are harmonic, at Γ and transverse, with each degenerate set given once. Stability away from Γ wasn't calculated.", "The static permittivity is for a cell that keeps its shape, so it leaves out any part from a piezoelectric strain.", "The remaining notes are on the crystal's structure and ground state.", "r²SCAN+U can choose the wrong magnetic order, or give one to a crystal that really has none.", "A U can give moments to a compound with one d electron that really has none, as it does the metal SrVO₃, and VO₂, whose ions really pair."], "caution": "Some of these results are doubtful; see the notes after them.", "values": {"static_permittivity": 13.1, "electronic_permittivity": 3.59, "ionic_permittivity": 9.48, "refractive_index": 1.89, "principal_refractive_indices": [1.869, 1.874, 1.936], "birefringence": 0.067, "reflectance_below_the_gap": 0.095, "electronic_polarisability_Å3_per_formula_unit": 13.6, "static_permittivity_tensor": [[16.3, 0, -3.3], [0, 9.81, 0], [-3.3, 0, 13.1]], "electronic_permittivity_tensor": [[3.7, 0, -0.1], [0, 3.51, 0], [-0.1, 0, 3.54]], "born_charges_e": [{"site": "Ca", "mean": 2.48, "tensor": [[2.82, 0, 0.3], [0, 2.59, 0], [0.04, 0, 2.03]]}, {"site": "V", "mean": 5.02, "tensor": [[5.54, 0, -0.29], [0, 4.67, 0], [-0.21, 0, 4.85]]}, {"site": "Si", "mean": 3.89, "tensor": [[3.91, -0.94, -0.2], [-0.49, 3.63, -0.56], [-0.21, 0.04, 4.12]]}, {"site": "O1", "mean": -2.09, "tensor": [[-3.12, 0, 0.46], [0, -1.52, 0], [0.6, 0, -1.63]]}, {"site": "O2", "mean": -2.09, "tensor": [[-1.64, -0.33, -0.62], [-0.34, -1.99, -0.46], [-0.77, -0.38, -2.65]]}, {"site": "O3", "mean": -2.22, "tensor": [[-1.8, 0.95, -0.35], [0.8, -2.85, 1.15], [-0.38, 1.03, -2.01]]}, {"site": "O4", "mean": -2.28, "tensor": [[-3.09, -0.56, 0.94], [-0.36, -1.66, 0.51], [1.14, 0.64, -2.09]]}], "infrared_active_frequencies_cm-1": [98, 162, 175, 201, 214, 237, 286, 292, 305, 318, 342, 382, 393, 403, 420, 455, 460, 472, 516, 544, 576, 619, 677, 814, 846, 904, 955, 960, 988, 989], "permittivity_that_each_adds": [2.12, 0.1, 0.21, 0.09, 0.07, 0.19, 0.08, 1.58, 0.0, 1.15, 1.05, 0.77, 0.05, 0.04, 0.05, 0.03, 0.18, 0.06, 0.01, 0.09, 0.01, 0.28, 0.03, 0.43, 0.33, 0.01, 0.36, 0.08, 0.04, 0.0], "other_optical_frequencies_cm-1": [], "highest_polar_longitudinal_frequency_cm-1": 1123}, "structure": {"cell": {"a": 6.645, "b": 8.261, "c": 4.558, "beta": 99.53}, "sites": [["Ca", "2a", 0, 0, 0], ["V", "2a", 0, 0.6038, 0], ["Si", "4c", 0.2161, 0.2763, 0.4245], ["O", "2b", 0, 0.1993, 0.5], ["O", "4c", 0.1256, 0.7858, 0.27], ["O", "4c", 0.1749, 0.4428, 0.2384], ["O", "4c", 0.2124, 0.6341, 0.7904]], "relaxed_in": "r²SCAN+U (U = 1 eV on V)", "starting_structure": "a calculated one from the Alexandria database"}, "ground_state": {"method": "r²SCAN+U", "program": "dft", "energy_above_hull_meV_per_atom": 56, "magnetic_order": "ferromagnetic"}, "notes_on_the_results": {"notes": ["Of the 9.48 that the ions add to the mean permittivity, 2.12 comes from the vibration at 98 cm⁻¹ (kinetic energy 80% Ca and 12% O), 1.58 from that at 292 cm⁻¹ (50% V and 43% O) and 1.15 from that at 318 cm⁻¹ (52% O, 33% V and 14% Si). The polar vibrations' mean frequency, weighted by what each adds and taken over inverse squares, is 182 cm⁻¹.", "The lowest optical vibration's kinetic energy is 80% Ca and 12% O, and the highest one's 72% O and 28% Si.", "Where the gap without exact exchange is narrow or closed, as it is here, HSE06's electronic permittivity can be far off.", "For comparison, the crystal was relaxed again and calculated wholly in PBEsol, with a U of 2.4 eV on V. Its volume there is 0.1% smaller. Its gap on the k-mesh is then 1.39 eV. That gives a mean electronic permittivity of 4.23 and a static one of 14.3, with the lowest vibration at 90 cm⁻¹. That relaxation, and any run in PBEsol with phonons or Berry phases, count in this record's times, but not in its values."]}, "run_times": {"this_property": ["r²SCAN+U finite-difference Γ-point phonons with their ground state (11 atoms, 128 k-points, spin-polarised): 3.9 min on 16 vCPUs (AMD EPYC).", "r²SCAN+U single point with Berry-phase polarisation, 34 runs (11 atoms, 252 k-points, spin-polarised): 9 to 34 s each on 16 vCPUs, summing to 8.9 min.", "HSE06 single point (11 atoms, 36 k-points, spin-polarised): 68 s on 16 vCPUs (AMD EPYC).", "HSE06 DFPT permittivity and Born charges with their ground state (11 atoms, 36 k-points, further k-points of its own for the field's response, spin-polarised): 1.8 min on 16 vCPUs (AMD EPYC).", "PBEsol+U single point, 5 runs (11 atoms, spin-polarised): from 10 s (48 k-points, light settings) to 45 s (336 k-points) on 4 vCPUs (Intel Xeon), summing to 95 s.", "PBEsol+U search for the lowest filling of the orbitals, 2 runs (11 atoms, 24 k-points, spin-polarised, light settings): 10 to 32 s each on 4 vCPUs (Intel Xeon).", "PBEsol+U relaxation (11 atoms, 75 k-points, spin-polarised, 6 steps): 22 s on 4 vCPUs (Intel Xeon).", "PBEsol+U single point with band energies, 2 runs (11 atoms, 336 k-points, spin-polarised): 9 s (bands at 29 k-points) and 14 s (bands at 146 k-points) on 16 vCPUs (AMD EPYC).", "PBEsol+U DFPT Γ-point phonons, permittivity and Born charges with their ground state (11 atoms, 128 k-points, further k-points of its own for the field's response, spin-polarised): 53 s on 16 vCPUs (AMD EPYC).", "Together these used 4.7 vCPU-hours."]}}